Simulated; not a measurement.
{"formula": "YCo3B2", "space_group": "P6/mmm", "property": "relaxed structure and ground state", "method": {"name": "RPBE", "program": "dft", "in_general": "The crystal is relaxed with density functional theory in a plane-wave PAW code, using RPBE, a GGA functional, with spin. DFT starts from a learned potential's guess (PET-MAD or PET-OMat) where that lies near the starting structure, and from the starting structure too where the guess goes far. A few collinear magnetic orders are tried wherever a moment survives, and the relaxation keeps the starting symmetry unless such an order lowers it. All this is at 0 K, for perfectly ordered crystals, without zero-point energy, spin–orbit coupling, a Hubbard U or long-range dispersion forces."}, "values": {"volume_Å3_per_atom": 11.12, "density_g_per_cm3": 7.15, "formation_energy_eV_per_atom": -0.454, "band_gap_eV": 0.0, "magnetic_order": "none"}, "structure": {"cell": {"a": 5.041, "c": 3.032}, "sites": [["Y", "1a", 0, 0, 0], ["Co", "3g", 0.5, 0, 0.5], ["B", "2c", "1/3", "2/3", 0]], "relaxed_in": "RPBE", "starting_structure": "a measured one from the Crystallography Open Database", "before_relaxation": {"space_group": "P6/mmm", "cell": {"a": 5.051, "c": 3.035}, "sites": [["Y", "1a", 0, 0, 0], ["Co", "3g", 0.5, 0, 0.5], ["B", "2c", "1/3", "2/3", 0]]}}, "measured": ["Measured at an unlisted temperature: a = 5.051 Å and c = 3.035 Å (Ido et al., Journal of Applied Physics, 1994; COD 1510628). The relaxed volume is 0.5% smaller."], "notes_on_the_results": {"notes": ["Relaxed YCo₃B₂: space group P6/mmm, 6 atoms in the primitive cell, 11.12 Å³ per atom, 7.15 g/cm³", "Neighbours: Y has 6 B at 2.91 Å, 12 Co at 2.94 Å and 2 Y at 3.03 Å. Co has 4 B at 2.10 Å, 4 Co at 2.52 Å and 4 Y at 2.94 Å. B has 6 Co at 2.10 Å and 3 Y at 2.91 Å [BCo₆Y₃ tricapped trigonal prism].", "Formation energy: −0.454 eV per atom, from hcp Y (space group P6_3/mmc), ferromagnetic hcp Co (space group P6_3/mmc) and α-rhombohedral B (space group R-3m).", "Magnetism: no moments. No lower state came from starting with parallel or opposed spins.", "Band gap (RPBE): none, so it is a metal. The density of states at the Fermi level, averaged over about 0.1 eV, is 0.54 per eV per atom."]}, "run_times": {"this_calculation": ["RPBE single point, 12 runs: from 4 s (6 atoms, 588 k-points, light settings) to 36 s (12 atoms, 294 k-points, spin-polarised, light settings) on 4 vCPUs, summing to 2.4 min.", "RPBE relaxation, 2 runs (6 atoms): 11 s (768 k-points, 6 steps) and 19 s (1,600 k-points, 4 steps) on 4 vCPUs (Intel Xeon).", "RPBE single point with band energies (6 atoms, 832 k-points, bands at 272 k-points): 6 s on 4 vCPUs (AMD EPYC).", "Together these used 12 vCPU-minutes."]}}